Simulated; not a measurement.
{"formula": "TlHgBr2F", "space_group": "P2_1/m", "property": "electric field gradients and quadrupole couplings", "method": {"name": "r²SCAN+rVV10", "program": "dft", "known_error": "These runs use's own PAW data, which differ from the ground state's."}, "notes": ["The gradients are for atoms at rest. Vzz is the tensor's principal value of largest size. A coupling is the size of eQVzz/h, for the isotope's tabulated quadrupole moment Q (Stone, IAEA, INDC(NDS)-0833, 2021). A site's number counts its element's sites in the structure's order.", "Spin–orbit coupling is left out, which can move the gradients at and beside Tl and Hg. In our tests it moved some heavy elements' by next to nothing, and Bi's in Bi₂Se₃ by over half.", "We haven't compared a gradient at Tl and Hg with measurement, so the known error doesn't cover it.", "The remaining notes are on the crystal's structure and ground state.", "Without spin–orbit coupling, the gap in r²SCAN+rVV10 of a halide of Tl or Pb is typically about 10% too narrow."], "caution": "Some of these results are doubtful; see the notes after them.", "structure": {"cell": {"a": 8, "b": 4.125, "c": 8.9, "beta": 106.77}, "sites": [["Tl", "2e", 0.2309, 0.25, 0.1005], ["Hg", "2e", 0.8412, 0.25, 0.3131], ["Br", "2e", 0.3934, 0.25, 0.7821], ["Br", "2e", 0.8781, 0.25, 0.6237], ["F", "2e", 0.8971, 0.25, 0.0748]], "relaxed_in": "r²SCAN+rVV10", "starting_structure": "a calculated one from the Alexandria database"}, "values": {"sites": {"Tl": {"Vzz_1e21_V_per_m2": 4.92, "asymmetry": 0.92}, "Hg": {"Vzz_1e21_V_per_m2": -10.2, "asymmetry": 0.53, "Vzz_axis": "along c", "isotope": "201Hg", "quadrupole_coupling_size_MHz": 95.6, "highest_NQR_line_MHz": 50.0}, "Br1": {"Vzz_1e21_V_per_m2": -22.3, "asymmetry": 0.39, "isotope": "79Br", "quadrupole_coupling_size_MHz": 167, "highest_NQR_line_MHz": 85.4}, "Br2": {"Vzz_1e21_V_per_m2": 16.3, "asymmetry": 0.12, "isotope": "79Br", "quadrupole_coupling_size_MHz": 122, "highest_NQR_line_MHz": 61.0}, "F": {"Vzz_1e21_V_per_m2": 5.62, "asymmetry": 0.07}}}, "ground_state": {"method": "r²SCAN+rVV10", "program": "dft", "energy_above_hull_meV_per_atom": 7, "magnetic_order": "none"}, "notes_on_the_results": {"notes": ["Where the asymmetry is near 1, Vzz's sign and axis say little."]}, "run_times": {"this_property": ["r²SCAN+rVV10 single point with electric field gradients (10 atoms, 144 k-points): 43 s on 4 vCPUs (Intel Xeon)."]}}